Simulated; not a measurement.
{"formula": "Sr2GaAlTe5", "space_group": "Cmc2_1", "property": "spin–orbit splittings at the band edges", "method": {"name": "r²SCAN with spin–orbit coupling", "program": "dft", "known_error": "In our tests on 11 semiconductors with no atom heavier than tellurium, r²SCAN's split-off energies were typically 5% under the measured ones (in Carrier and Wei, arXiv:cond-mat/0403409), while its gaps are usually too narrow, and its spin splittings have had only one test against measurement (Sakano et al., arXiv:1205.3005)."}, "notes": ["The bands, and so the gap, were made self-consistent with spin–orbit coupling, with no atom moved.", "Coordinates of k are in the reciprocal axes of the conventional cell.", "The remaining notes are on the crystal's structure and ground state.", "Without spin–orbit coupling, a narrow gap in r²SCAN+rVV10 of a compound of Sb, Te, Hg or Tl can be too wide as well as too narrow.", "With spin–orbit coupling a gap in r²SCAN+rVV10 is usually too narrow, so it needn't be nearer the real one than the gap without."], "structure": {"cell": {"a": 4.189, "b": 20.426, "c": 13.276}, "sites": [["Sr", "4a", 0, 0.1146, 0], ["Sr", "4a", 0, 0.1203, 0.3824], ["Ga", "4a", 0, 0.4341, 0.2291], ["Al", "4a", 0, 0.2294, 0.6568], ["Te", "4a", 0, 0.0417, 0.6167], ["Te", "4a", 0, 0.2806, 0.0164], ["Te", "4a", 0, 0.3105, 0.2937], ["Te", "4a", 0, 0.3558, 0.6886], ["Te", "4a", 0, 0.4943, 0.3995]], "relaxed_in": "r²SCAN+rVV10", "starting_structure": "a calculated one from the Alexandria database"}, "values": {"r²SCAN_gap_without_the_coupling_eV": 0.93, "r²SCAN_gap_with_the_coupling_eV": 0.72, "valence_top_at": "Γ", "conduction_bottom_at": "near k = (0.01, 0.99, 0)", "valence_spin_splitting_meV": 0, "valence_spin_splitting_coefficient_α_eV_Å": 0.07, "conduction_spin_splitting_meV": 14, "conduction_spin_splitting_coefficient_α_eV_Å": 0.66}, "ground_state": {"method": "r²SCAN+rVV10", "program": "dft", "energy_above_hull_meV_per_atom": 72, "magnetic_order": "none"}, "notes_on_the_results": {"notes": ["Without the coupling, neither edge is a threefold level that lies clear of the other bands, so no split-off energy is given.", "Spins at the valence edge: the band's two branches lie within 1 meV of each other. Near Γ they part by 2αk, with a linear coefficient α of 0.07 eV Å along [1 0 0], under 0.05 along [0 1 0], and next to nothing at right angles to both. The spins keep mostly to one axis, along [0 1 0]. Their component along it makes up 100% of their squared length, with each direction of k weighted by its splitting squared. But the spin–orbit field that splits the branches keeps less to one axis than the spins do, since they follow it more fully along some axes than along others. The field's share, which is the largest α² over the sum of α² along α's three principal axes, is 79%, and counts as the overall share. Rashba's pattern makes up 46% of the spins' squared length, with the same weights.", "Spins at the conduction edge: the band's two branches lie 14 meV apart. The edge lies 0.011 Å⁻¹ from the zone-boundary point k = (0, 1, 0), where time reversal makes them meet, and 3.9 meV lower than the band there. Near that point they part by 2αk, with a linear coefficient α of 0.66 eV Å along [1 0 0], 0.16 along [0 1 0], and next to nothing at right angles to both. The spins keep mostly to one axis, along [0 1 0]. Their component along it makes up 95% of their squared length, with each direction of k weighted by its splitting squared. Rashba's pattern makes up 73% of the spins' squared length, with the same weights."]}, "run_times": {"this_property": ["r²SCAN single point, 2 runs (18 atoms): 31 s (20 k-points) and 60 s (80 k-points) on 4 vCPUs (AMD EPYC).", "r²SCAN single point with band energies, 2 runs (18 atoms, 80 k-points): 19 s (bands at 8 k-points) and 34 s (bands at 69 k-points) on 16 vCPUs (AMD EPYC).", "r²SCAN+SOC single point with band energies (18 atoms, 40 k-points, with a search for the band edges over many further k-points): 2.3 min on 16 vCPUs (AMD EPYC).", "Together these used 56 vCPU-minutes."]}}